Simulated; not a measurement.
{"formula": "BaNi(SeO4)2", "space_group": "R-3", "property": "band gap and magnetic moments under pressure", "method": {"name": "r²SCAN+U (U = 2.4 eV on Ni), from cells of slightly less and more volume with the shape and atoms relaxed, at 0 K", "program": "dft", "known_error": "In our tests of r²SCAN on nine mostly stiff crystals without moments, the gap's dE/d ln V was on average 1.0 eV from the measured one and its dE/dP 7 meV per GPa, though a soft crystal's error per GPa can be many times that, and those tests say nothing of a magnet's slopes."}, "notes": ["The remaining notes are on the crystal's structure and ground state.", "In our tests on oxides of divalent Mn or Ni, the gap in r²SCAN with a U was mostly too narrow, by up to 1.8 eV.", "r²SCAN+U can choose the wrong magnetic order, or give one to a crystal that really has none."], "caution": "Some of these results are doubtful; see the notes after them.", "structure": {"cell": {"a": 5.002, "c": 22.605}, "sites": [["Ba", "3a", 0, 0, 0], ["Ni", "3b", 0, 0, 0.5], ["Se", "6c", 0, 0, 0.2403], ["O", "6c", 0, 0, 0.3135], ["O", "18f", 0.0096, 0.3551, 0.8875]], "relaxed_in": "r²SCAN+U (U = 2.4 eV on Ni)", "starting_structure": "a calculated one from the Alexandria database"}, "values": {"gap_slope_with_pressure_meV_per_GPa": 3.5, "gap_slope_with_log_volume_eV": -0.18, "least_direct_gap_slope_with_log_volume_eV": -0.56, "log_moment_slope_with_log_volume": -0.01, "hydrostatic_bulk_modulus_GPa": 52.6}, "ground_state": {"method": "r²SCAN+U", "program": "dft", "energy_above_hull_meV_per_atom": 21, "band_gap_eV": 3.94, "magnetic_order": "ferromagnetic", "kind_of_order_is_decided_in_this_method": false}, "notes_on_the_results": {"notes": ["With 2% less and more volume (steps of 0.02 in ln V), and the shape and atoms relaxed, in the same magnetic order, the pressure changes by +1.12 and −0.98 GPa, which is a bulk modulus of 52.6 GPa. Each 1% of volume changes a by 0.19% and c by 0.62%.", "The r²SCAN+U gap changes by +2 meV when squeezed and by −5 meV when stretched, so dE/d ln V is −0.18 eV and dE/dP is 3.5 meV per GPa. The two sides differ, so that slope is rough.", "The least direct gap changes by +10 meV when squeezed and by −12 meV when stretched, so its dE/d ln V is −0.56 eV and its dE/dP is 10.7 meV per GPa.", "The integral of the spin density's size, which is 0.17 μB per atom, changes by +0.02% when squeezed and by −0.02% when stretched, so d ln m/d ln V is −0.01. The net moment doesn't change.", "A slope of under 1 eV in the volume is within the method's error, so even its sign is unsure.", "The remaining notes are on the crystal's structure and ground state.", "The magnetic order is undecided, since the lowest states are too close to rank with confidence.", "The gap depends on the order: in r²SCAN+U and on the same k-points, another state, with opposed spins and no net moment, has a gap that is 0.06 eV wider."]}, "run_times": {"this_property": ["r²SCAN+U relaxation in a fixed cell, 5 runs (12 atoms, 256 k-points, spin-polarised): from 14 s (1 step) to 25 s (5 steps) on 16 vCPUs (AMD EPYC), summing to 99 s.", "r²SCAN+U single point with band energies, 3 runs (12 atoms, 256 k-points, bands at 33 k-points, spin-polarised): 11 to 13 s each on 16 vCPUs (AMD EPYC), summing to 37 s.", "Together these used 36 vCPU-minutes."]}}